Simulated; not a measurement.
{"formula": "MnSnSb", "space_group": "Fddd", "property": "band gap", "method": {"name": "HSE06, without phonons or spin–orbit coupling", "program": "dft", "known_error": "In our tests HSE06 closed several narrow gaps, of up to 0.3 eV, and an optical one of 0.75 eV. A zero can also be false where the real crystal has a lower symmetry."}, "notes": ["The run keeps the crystal's symmetry, so it could miss a gap that needs orbitals or charges to order.", "The remaining notes are on the crystal's structure and ground state.", "r²SCAN puts grey tin, the reference for Sn, about 0.1 eV per atom too far below white tin, the metal (against the real difference in Mehl et al., arXiv:2010.07168). So a metal's formation energy can be about 0.1 eV too high for each Sn atom, as our fit to measured intermetallics also finds, with a wide scatter. That changes its energy above the hull only where elemental Sn is a competing phase.", "r²SCAN can give a metal moments that are too large, or that the real one lacks, and can choose the wrong order.", "r²SCAN's large moments on Mn made several metals' volumes over 5% too large in our tests."], "values": {"band_gap_eV": 0.0}, "structure": {"origin_choice": 2, "cell": {"a": 5.411, "b": 9.669, "c": 19.595}, "sites": [["Mn", "16g", 0.125, 0.125, 0.2505], ["Sn", "16f", 0.125, 0.292, 0.125], ["Sb", "16g", 0.125, 0.125, 0.546]], "relaxed_in": "r²SCAN", "starting_structure": "a calculated one from the Alexandria database"}, "ground_state": {"method": "r²SCAN", "program": "dft", "energy_above_hull_meV_per_atom": 180, "band_gap_eV": 0.0, "band_gap_with_spin_orbit_eV": 0.0, "magnetic_order": "ferromagnetic"}, "notes_on_the_results": {"notes": ["Neither spin has a gap at the Fermi level in HSE06."]}, "run_times": {"this_property": ["HSE06 single point with band energies (12 atoms, 75 k-points, bands at 13 k-points, spin-polarised): 2.3 min on 16 vCPUs (Intel Xeon).", "HSE06 single point (12 atoms, 75 k-points, spin-polarised): 1.7 min on 16 vCPUs (Intel Xeon).", "Together these used 65 vCPU-minutes."]}}